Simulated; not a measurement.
{"formula": "TlMnBr4", "space_group": "P-1", "property": "one free layer's structure and bands, and the energy to peel it off the crystal", "method": {"name": "r²SCAN+U+rVV10 (U = 1.7 eV on Mn), with HSE06 for the gap that is marked so", "program": "dft", "known_error": "Layers with moments or a Hubbard U are all but untested against measurement, and in our tests of r²SCAN+rVV10 on others its exfoliation energies lay within the wide scatter of measurements for three crystals and 35% under the one measurement for a fourth, the gaps of 11 monolayers were on average a fifth narrower than tunnelling spectra give on a substrate (which itself narrows them), and the ionisation energies of three dichalcogenides were within 0.15 eV of the usual values on a substrate, so that with the narrow gaps their affinities came out 0.4 to 0.6 eV too large, while wide-gap BN's ionisation energy was 1.5 eV too small. Those tests were all without HSE06."}, "notes": ["The gap is called direct or indirect in the zone of the layer's magnetic cell.", "Here k is in the reciprocal vectors of the layer's cell.", "The layer's gap and levels depend on the Hubbard U, and on the program: in our tests on three such layers, two programs' gaps differed by 0.03 to 0.5 eV.", "The layer's other figures leave out spin–orbit coupling.", "The free layer keeps the order of spins that it has within the crystal, and no other was tried.", "The shortest contact between the crystal's layers is Br–Br.", "The layer was relaxed with about 14 Å of vacuum between its images, keeping its symmetry, and wasn't tested for distortions or unstable vibrations. Its cell is converged to about 0.3% by its stress, with any steps made between relaxations in fixed cells.", "The space group and the ground state are the bulk crystal's, as are the sizes of the errors in the later notes, though their warnings about the method hold for the layer too.", "The remaining notes are on the crystal's structure and ground state.", "In our tests on five chlorides and bromides, the gap in r²SCAN with a U was up to 1.5 eV too narrow.", "r²SCAN+U+rVV10 can choose the wrong magnetic order, or give one to a crystal that really has none."], "caution": "Some of these results are doubtful; see the notes after them.", "structure": {"free_layer": {"layer_group_in_its_standard_setting": "p-1", "cell": {"a": 7.902, "b": 8.042, "gamma": 89.49}, "columns": ["element", "x", "y", "height_Å", "moment_within_its_sphere_μB"], "atoms": [["Tl", 0.0, 0.0, 0.0, 0.0], ["Tl", 0.5, 0.0, 0.0, 0.0], ["Mn", 0.25, 0.5, 0.0, 3.96], ["Mn", 0.75, 0.5, 0.0, -3.96], ["Br", 0.2508, 0.7367, -1.548, -0.06], ["Br", 0.7508, 0.7367, -1.548, 0.06], ["Br", 0.041, 0.3632, -1.473, -0.09], ["Br", 0.541, 0.3632, -1.473, 0.09], ["Br", 0.459, 0.6368, 1.473, -0.09], ["Br", 0.959, 0.6368, 1.473, 0.09], ["Br", 0.2492, 0.2633, 1.548, -0.06], ["Br", 0.7492, 0.2633, 1.548, 0.06]], "relaxed_in": "r²SCAN+U+rVV10 (U = 1.7 eV on Mn)"}, "bulk_crystal": {"cell": {"a": 3.959, "b": 6.2, "c": 8.161, "alpha": 110.97, "beta": 90.32, "gamma": 102.14}, "sites": [["Tl", "1a", 0, 0, 0], ["Mn", "1f", 0.5, 0, 0.5], ["Br", "2i", 0.1449, 0.2437, 0.4269], ["Br", "2i", 0.3988, 0.7151, 0.1904]], "relaxed_in": "r²SCAN+U+rVV10 (U = 1.7 eV on Mn)", "starting_structure": "a calculated one from the Alexandria database"}}, "values": {"exfoliation_energy_meV_per_Å2": 14.3, "exfoliation_energy_meV_per_atom": 77, "layer_band_gap_eV": 0.37, "layer_gap_is_direct": true, "layer_valence_top_at": "k = (0, 0.5)", "layer_conduction_bottom_at": "k = (0, 0.5)", "layer_band_gap_hse06_eV": 1.04, "layer_band_gap_with_spin_orbit_eV": 0.33, "layer_ionisation_energy_eV": 6.57, "layer_electron_affinity_eV": 6.2, "layer_magnetic_order": "antiferromagnetic", "layer_thickness_between_outermost_nuclei_Å": 3.1, "layer_strain_when_freed_percent": {"least": -1.8, "greatest": 0.1}, "layer_spacing_in_the_crystal_Å": 5.64, "shortest_contact_between_layers_Å": 3.42}, "ground_state": {"method": "r²SCAN+U+rVV10", "program": "dft", "energy_above_hull_meV_per_atom": 120, "magnetic_order": "antiferromagnetic"}, "notes_on_the_results": {"notes": ["Where the edges lie is less sure than the gap, since other valleys may come close.", "In HSE06, by the DFT code, at the same positions and without spin–orbit coupling, the layer's gap is 1.04 eV. The crystal's gap in HSE06 is 0.92 eV.", "In the DFT code's r²SCAN+U+rVV10, the layer's gap is 0.33 eV with spin–orbit coupling and 0.37 eV without. The gaps alone don't show whether it has inverted the bands. The run with the coupling was started with the spins along the layer's normal.", "The cell given is the layer's magnetic one, with 2 times the area of its chemical cell.", "Its electrons with a Hubbard U keep the orbitals that they fill in the crystal."]}, "run_times": {"this_property": ["r²SCAN+U+rVV10 single point, 9 runs (12 atoms, spin-polarised): from 13 s (112 k-points) to 27 s (16 k-points, cell with vacuum) on 16 vCPUs, summing to 2.6 min.", "r²SCAN+U+rVV10 relaxation in a fixed cell, 5 runs (12 atoms, 16 k-points, spin-polarised, cell with vacuum): from 32 s (4 steps) to 47 s (5 steps) on 16 vCPUs (Intel Xeon), summing to 3.4 min.", "r²SCAN+U+rVV10 single point with band energies, 7 runs (12 atoms, spin-polarised, cell with vacuum): from 22 s (12 k-points, bands at 14 k-points) to 2.6 min (16 k-points, bands at 81 k-points) on 16 vCPUs (Intel Xeon), summing to 9.3 min.", "HSE06 single point with band energies (12 atoms, 4 k-points, bands at 3 k-points, spin-polarised, cell with vacuum): 18 s on 32 vCPUs (AMD EPYC).", "HSE06 single point with band energies, 2 runs (12 atoms, 24 k-points, bands at 2 k-points, spin-polarised): 43 to 51 s each on 16 vCPUs (Intel Xeon).", "PBEsol+U single point, 2 runs (12 atoms, 12 k-points, spin-polarised): 9 to 10 s each on 4 vCPUs (Intel Xeon).", "PBEsol+U search for the lowest filling of the orbitals (12 atoms, 12 k-points, spin-polarised, light settings): 8 s on 4 vCPUs (Intel Xeon).", "r²SCAN+U+rVV10+SOC single point with band energies, 2 runs (12 atoms, 12 k-points, cell with vacuum): 37 s (with a search for the band edges over many further k-points) and 51 s (bands at 14 k-points) on 16 vCPUs (Intel Xeon).", "Together these used 5.1 vCPU-hours."]}}